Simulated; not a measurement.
{"film": "amorphous In–Ga–Zn oxide (In:Ga:Zn = 3:2:1)", "defect": "one added H", "series": "Added H atoms in amorphous In–Ga–Zn oxide (In:Ga:Zn = 3:2:1), from site to site", "method": "Plane-wave PAW DFT in our DFT code, at the one k-point (¼, ¼, ¼) and at the film's own fixed lattice. r²SCAN found the structures, with the middle of a smooth cutoff at 330 eV in the searches and then at 540 eV. HSE06, DD-PBE0 and HISS are single points at those structures, at 510 eV. DD-PBE0 has 1/ε∞ = 0.267 of exact exchange, by the film's calculated ε∞, and HISS is a double range-separated hybrid. An even number of electrons was relaxed without spin, and then tested for a lower magnetic state in r²SCAN, but in the hybrids only at saddles with a narrow gap. \"HSE06, relaxed\" is no single point, but has each structure converged again in HSE06. At each charge DFT relaxed starting structures about the site, and for a full shell that stayed there a learned potential proposed more. The lowest form at the site was taken, which needn't be the lowest in the cell. Where hops were searched, it then settled, step by step, into any lower minimum that it reaches with its electrons kept, either over less than 0.2 eV or, if that minimum is no hop away, by a way no higher than its lowest hop. Values are for the settled form unless they say otherwise. H was searched throughout one sphere, of radius 3.5 Å about an O, so its forms lie at different places. At +1 it's a hydroxyl. At −1 it was searched as H⁻ on metal, and separately as a hydroxyl beside two electrons that metals trap within 4.2 Å of the H, and a level takes the lower of those in each method unless it says otherwise. That second search mostly began by drawing two metals together as the O between them made way. It had no learned potential, hops or settling, so how fast its form arises is unknown, and charge 0 wasn't started from it. A formation energy has the Fermi level at the conduction edge, counts O from ½O₂ and H from ½H₂ at rest, and has Kumagai and Oba's correction for a charge's images. A level (q/q′) is the Fermi level at which those charges tie. Levels are counted from the same method's conduction edge in the perfect cell, with its atoms at rest, so a negative one is in the gap and a positive one in the band. That edge is at Γ, from a 2×2×2 mesh. Electrons that spread over more than a quarter of the atoms are the band's, and give no value. Atoms' shares and charges, lengths and harmonic wavenumbers are r²SCAN's. A free energy adds the ideal gas and three modes for each atom that comes or goes, and no other change in the film's vibrations or edges. To see whether the glass itself had relaxed, each full shell's form was undone, with any missing O put back in the best of up to 25 holes. A form one hop away wasn't, and may include such a gain. It's the end of one of the lowest few hops, and others may end lower. In, Ga and Zn count as bonded to O within 2.65, 2.35 and 2.5 Å, and to H within 2.45, 2.2 and 2.25. A bond to O is broken or made if it passes that by 0.15 Å on both sides. Coordinates are in Å from the O, the vacant site, the H or the middle of two H.", "film's_making": "The film is modelled by 8 cubic, periodic and stoichiometric cells of 174 atoms, with no surface and no hydrogen of their own. A learned potential cooled each from a melt, at 10 K/ps from 1,900 to 700 K, at no pressure. r²SCAN relaxed the cells to zero pressure, though a cube keeps a shear stress of about 1 GPa, and aged them: it put a vacancy (neutral, and +2) or a proton at each O, or a hydride beside each metal atom, relaxed, undid that and relaxed again, and kept any form that was over 0.04 eV lower with no O–O or metal–metal bond. A wider search can still find lower ones. A sputtered or ALD film isn't made so, and its structure may differ.", "known_errors": "At 34 sites r²SCAN's search was repeated with twice the effort and another seed. Of their 60 forms, 49 kept their energy within 0.05 eV. Seven came out lower, by up to 0.4 eV (about 30% of r²SCAN's gap), and four higher, by up to 0.75. Forms in five compositions were relaxed again in cells eight times as large, in r²SCAN at the lower cutoff and with no new search. Some bare vacancies then gave their electrons to the band, and fell by 0.4 to 1.5 eV (30% of r²SCAN's gap or more), so the small cell can hold forms that a film wouldn't. They were all three neutral ones whose filled level lay within 0.3 eV of the conduction edge, three of 13 from there to 0.7, and seven of nine at +1 within 0.6, but none of 13 deeper forms. With electrons kept at the defect, 39 levels moved by 0.05 eV (root mean square; 4% of that gap), and 81 formation energies by 0.06, but 20 others, in which more than five atoms move over 0.5 Å, by 0.18 (15%). At the same structures, 16 r²SCAN levels differed in VASP by 0.04 eV, and 40 formation energies by 0.07 (root mean squares; 3 and 5% of the gap). From each method's conduction edge, 29 levels lay on average 0.57 eV higher in r²SCAN than in the RPA with G₀W₀'s edge, and 0.40 higher in HSE06 (19 and 14% of G₀W₀'s gap). DD-PBE0's and HISS's differed from the RPA's by 2 and 5% of it (root mean squares), though their gaps are 17% wider. Those tests were made before the hydroxyl was searched at −1. With about twice the starts its energy stayed within 0.05 eV at 17 of 24 sites, fell at six, by up to 0.3 eV (about 25% of r²SCAN's gap), and rose at one, by 0.4. A site then also starts from the whole cell's other minima, which lowered about one in eight, by a median of 0.3 eV and up to 1.2. Others may be missed by as much. In cells eight times as large, 20 forms with two electrons trapped beside one H were relaxed again too. Five of the nine whose filled level lay over r²SCAN's conduction edge or within 0.3 eV of it gave them to the band, but none of 11 deeper ones. With their electrons kept, their levels moved by 0.05 eV (root mean square; 3% of r²SCAN's gap). With the hydroxyl, 13 r²SCAN levels differed in VASP by 0.02 eV (2% of the gap), and 11 lay on average 0.57 eV over the RPA's, HSE06's 0.36 over, DD-PBE0's 0.04 under and HISS's 0.06 over (19, 12, 1 and 2% of G₀W₀'s gap). The correction for images puts its whole charge at the H, which by a model of two point charges lowers its level by about 0.02 eV.", "lab_check": "We found no measured thermodynamic level or formation energy of this defect in an amorphous film, so those and their trends with composition are unchecked. r²SCAN and HSE06 make H a shallow donor in crystalline ZnO, In₂O₃ and β-Ga₂O₃, as H or muonium is observed to be, while DD-PBE0 and HISS put its (+1/−1) level 0.3 eV under β-Ga₂O₃'s conduction edge. In dense amorphous InGaZnO₄ each method makes the lowest H⁺ stabler than the lowest H⁻ up to the conduction edge, in all eight cells, and in HSE06 no neutral atom was stable at any of 58 sites, as measured carriers and muons imply. A hydroxyl beside two trapped electrons, which was searched after that check, is stabler than the cell's lowest H⁺ at the edge in one of them in DD-PBE0 and HISS, and in none in r²SCAN or HSE06. With no bar set, H⁻'s filled level there (at the 50 or so sites where it stood out from the valence band) was on average 27% shallower in HSE06 than a measured state that grows with H but may be OH's, and 3 to 6% deeper in HISS and DD-PBE0. Five of hydrogen's harmonic wavenumbers in crystalline ZnO and In₂O₃ were 5.3% from measured ones in r²SCAN (root mean square, with the stretches' anharmonicity taken out), which just misses our bar of 5%. HSE06's gap of amorphous InGaZnO₄ is 21% under measured ones, and DD-PBE0's and HISS's are 8 to 9% over.", "cell": {"atoms": "In36 Ga24 Zn12 O102", "side_Å": 13.08, "film's_density_g/cm³": 6.15}, "site": "cell 8, site 85, an O that was chosen at random, apart from its cell's others", "cell's_gap_eV": {"r²SCAN": 1.42, "HSE06": 2.54, "DD-PBE0": 3.39, "HISS": 3.45, "HSE06, relaxed": 2.6}, "calculated_static_permittivity_in_the_correction": 14.0, "charges": [{"charge": "+1", "starting_structures": "61, of which 18 went to another place or bonding", "hydrogen_is": "a hydroxyl", "hydrogen": [{"nearest_O_Å": 0.979, "next_O_Å": 2.13, "between_those_O_Å": 2.71, "nearest_O's_metals": "In at 2.16 Å (6 O), In at 2.30 Å (5 O), In at 2.37 Å (6 O)", "Bader_charge_e": 0.6}], "from_the_chosen_site_Å": 3.32, "film's_change": {"furthest_move": "O by 0.58 Å", "move_over_0.5_Å": "1 O"}, "atoms_within_3.5_Å_xyz": "H 0.00 0.00 0.00; O 0.18 -0.94 0.19; O -1.68 0.87 0.97; O 0.97 0.90 -1.69; In -2.17 -1.18 0.35; In 1.24 -1.43 -1.63; In 2.08 -0.67 1.45; O 0.91 0.74 2.64; O -0.48 -1.05 -2.89; In -0.99 0.03 2.97; O 2.91 -1.27 -0.32; Ga 0.03 0.77 -3.24; O -1.53 -1.88 2.29; Ga 2.04 2.31 -1.27; O -3.10 -0.17 -1.27; Zn 0.75 2.64 2.06", "H's_wavenumbers_cm⁻¹": [3519, 1034, 760], "formation_energy_eV": {"r²SCAN": -0.91, "HSE06": -0.78, "DD-PBE0": -0.42, "HISS": -0.46, "HSE06, relaxed": -0.73}, "of_which_the_images'_correction_in_r²SCAN_eV": 0.1, "a_lower_form_one_hop_away": {"hop": "the proton moves to another O", "barrier_in_r²SCAN_eV": 0.39, "formation_energy_eV": {"r²SCAN": -0.97, "HSE06": -0.84, "DD-PBE0": -0.48, "HISS": -0.53, "HSE06, relaxed": -0.8}}, "to_add_for_a_free_energy_eV": {"for its H, against 0.05 bar of H₂": {"100 °C": 0.45, "250 °C": 0.57}}}, {"charge": "0", "searched_without": "any start from the hydroxyl beside trapped electrons, which with one electron may be a form too, and the lowest", "starting_structures": "2, of which 2 gave electrons to the conduction band", "no_form": "r²SCAN found none here, and the hybrids weren't tried."}, {"charge": "−1", "searched_as": "H⁻ on metal", "starting_structures": "45, of which 12 went to another place or bonding and 11 gave electrons to the conduction band", "hydrogen_is": "H on metal", "hydrogen": [{"nearest_O_Å": 2.534, "its_metals": "In at 1.76 Å (4 O), Zn at 2.08 Å (4 O)", "Bader_charge_e": -0.39}], "from_the_chosen_site_Å": 3.09, "film's_change": {"furthest_move": "O by 0.95 Å", "move_over_0.5_Å": "4 O", "bonds_broken": "2 In–O", "bonds_made": "4 In–O"}, "atoms_within_3.5_Å_xyz": "H 0.00 0.00 0.00; In 0.09 0.26 -1.73; Zn -1.64 0.68 1.08; O -0.85 2.35 0.44; O -0.64 -2.60 -0.41; Ga -0.38 -2.35 1.35; O -1.15 -0.95 2.38; O -2.83 -0.40 0.02; O 1.31 -1.83 1.82; O 1.34 -1.31 -2.47; Zn -2.29 -1.87 -1.03; O 3.10 -0.54 -0.17; O -1.63 -0.58 -2.65; O 1.86 1.34 -2.30; O -0.74 2.06 -2.67; Ga 2.66 -2.13 0.62; In 0.99 2.99 1.52", "H's_wavenumbers_cm⁻¹": [1630, 745, 592], "highest_filled_Kohn–Sham_level_with_over_8%_on_H,_where_near_or_over_the_valence_edge_eV": {"HSE06": -2.15, "DD-PBE0": -3.0, "HISS": -3.02, "HSE06, relaxed": -2.21}, "formation_energy_eV": {"r²SCAN": 1.57, "HSE06": 1.31, "DD-PBE0": 0.92, "HISS": 0.78, "HSE06, relaxed": 1.27}, "of_which_the_images'_correction_in_r²SCAN_eV": 0.11, "to_add_for_a_free_energy_eV": {"for its H, against 0.05 bar of H₂": {"100 °C": 0.3}}}, {"charge": "−1", "searched_as": "a hydroxyl beside two trapped electrons", "starting_structures": "93, of which 61 gave electrons to the conduction band and 12 went to another place or bonding", "hydrogen_is": "a hydroxyl", "hydrogen": [{"nearest_O_Å": 0.969, "next_O_Å": 2.38, "between_those_O_Å": 2.77, "nearest_O's_metals": "In at 2.21 Å (6 O), In at 2.22 Å (5 O), In at 2.55 Å (4 O)", "Bader_charge_e": 0.55}], "trapped_electrons": {"of_the_highest_filled_level": "In with 4 O has 27% (and gains 0.73 e), In with 5 O has 7% (and gains 0.16 e)", "closest_of_those_metals": "In–In at 3.23 Å, against 4.39 in the perfect film"}, "from_the_chosen_site_Å": 3.2, "film's_change": {"furthest_move": "In by 1.42 Å", "move_over_0.5_Å": "2 In and 1 O", "bonds_broken": "2 In–O", "bonds_made": "1 In–O"}, "atoms_within_3.5_Å_xyz": "H 0.00 0.00 0.00; O 0.93 -0.26 -0.13; O -0.27 -0.11 2.37; O -1.32 2.06 0.48; In 0.65 -2.27 -1.00; Ga -0.15 1.72 1.90; O -1.49 -2.10 0.29; In 0.66 0.97 -2.35; In 1.56 -1.07 1.83; O -0.23 -1.08 -2.53; Ga -1.80 -1.17 1.88; O 1.62 2.23 1.66; O 0.98 -2.93 1.05", "H's_wavenumbers_cm⁻¹": [3681, 886, 705], "trapped_electrons'_Kohn–Sham_level_eV": {"r²SCAN": 0.15, "HSE06": -0.22, "DD-PBE0": -0.94, "HISS": -0.52, "HSE06, relaxed": -0.67}, "formation_energy_eV": {"r²SCAN": 0.56, "HSE06": 0.34, "DD-PBE0": -0.01, "HISS": 0.12, "HSE06, relaxed": 0.25}, "of_which_the_images'_correction_in_r²SCAN_eV": 0.09, "to_add_for_a_free_energy_eV": {"for its H, against 0.05 bar of H₂": {"100 °C": 0.44}}, "relaxed_at_+1,_in_r²SCAN_at_the_lower_cutoff": {"over_the_form_given_at_+1_eV": 0.41, "film's_furthest_atom_from_its_first_place_Å": 1.64}}], "level_(+1/−1)_from_the_conduction_edge_eV": {"r²SCAN": 0.73, "HSE06": 0.56, "DD-PBE0": 0.21, "HISS": 0.29, "HSE06, relaxed": 0.49}, "that_level_with_each_form_at_−1_eV": {"searched as H⁻ on metal": {"r²SCAN": 1.24, "HSE06": 1.04, "DD-PBE0": 0.67, "HISS": 0.62, "HSE06, relaxed": 1.0}, "searched as a hydroxyl beside two trapped electrons": {"r²SCAN": 0.73, "HSE06": 0.56, "DD-PBE0": 0.21, "HISS": 0.29, "HSE06, relaxed": 0.49}}, "that_level_with_the_lower_forms_one_hop_away_eV": {"r²SCAN": 0.76, "HSE06": 0.59, "DD-PBE0": 0.24, "HISS": 0.32, "HSE06, relaxed": 0.52}, "stable_charge_at_the_conduction_edge,_before_any_hop": {"r²SCAN": "+1", "HSE06": "+1", "DD-PBE0": "+1", "HISS": "+1", "HSE06, relaxed": "+1"}, "those_methods_agree_on_it": true, "notes": ["In the second form at −1, in r²SCAN and HSE06, the highest filled level lies over the conduction edge or within 0.3 eV of it, so in a larger cell the band may take its electrons."], "note_on_the_runs": "A run of rough relaxations has up to four, with the time of all and the steps of the longest.", "run_times": ["rough r²SCAN relaxations of a search, in our DFT code, 59 runs (174 to 175 atoms): 93 to 2,679 s each on 4 vCPUs (AMD EPYC, Intel Xeon).", "relaxations with a learned potential, and not DFT, 2 runs (175 atoms): 7 to 8 s each on one shared H100.", "r²SCAN relaxation and single point, in our DFT code, 4 runs (174 to 175 atoms): 168 to 527 s each on 8 vCPUs (AMD EPYC, Intel Xeon).", "single points in HSE06, DD-PBE0, HISS, with the search for lower states, in our DFT code, 3 runs (174 to 175 atoms): 42 to 60 s each on one H100.", "HSE06 relaxation and single point, in our DFT code, 3 runs (174 to 175 atoms): 24 to 35 s each on one H100.", "r²SCAN force constants by finite differences, in our DFT code, 3 runs (175 atoms): 169 to 384 s each on 8 vCPUs (AMD EPYC).", "the molecule H₂ in each method, in our DFT code (2 atoms): 179 s on 8 vCPUs (AMD EPYC).", "single points in HSE06, DD-PBE0, HISS, with the search for lower states, in our DFT code (175 atoms): 2,368 s on 16 vCPUs (Intel Xeon Platinum 8259CL).", "HSE06 relaxation and single point, in our DFT code (175 atoms): 2,030 s on 16 vCPUs (Intel Xeon Platinum 8259CL).", "single points in r²SCAN, HSE06, DD-PBE0, HISS, with the search for lower states, in our DFT code (174 atoms): 135 s on one H100.", "single points in HSE06, with the search for lower states, in our DFT code (174 atoms): 41 s on one H100."]}